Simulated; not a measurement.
{"formula": "Ag2Au3Ga2", "space_group": "C2/m", "property": "orbital make-up of the electronic states", "method": {"name": "r²SCAN, with Löwdin's projections of the states", "program": "our DFT code", "known_error": "In our tests on 61 crystals, our DFT code and VASP agreed within 0.05 eV on a centre and 1 point on a share nine times in ten, but another choice of orbitals often changes a share by 10 to 60% of itself, and typically moves a centre by 0.1 eV, or by 0.3 for an early metal's d and 0.7 for a metal's p."}, "notes": ["Our DFT code projects the states on free atoms' orbitals, made orthogonal by Löwdin's method, and our own script averages over energy, so counts and shares are approximate.", "A shell's centre is the mean energy of the middle 80% of its filled states, over all its element's atoms, and its marks are the means around their 10% and 90% points. Its count includes its share of the bonds, so a formally empty shell has one too.", "Energies are from the Fermi level, and states are counted down to −12 eV, or −17 for Ga 4s and Ga 4p. A shell may have gaps between its marks, so its centre is a mean and needn't be a level. Weight in a distant band can pull a mark far out, and the centre too.", "Densities of states are of both spins, and are converged to about 5%, except beside narrow peaks and in dips. Those at the Fermi level are averaged over about 0.1 eV, so beside a steep edge they take in its tail.", "The rest of the states lies in shells that aren't named, such as most elements' outer s, or in no orbital, as between the atoms. Most metals' empty p shells aren't projected on, so their neighbours' counts and shares take in part of that weight.", "These states are calculated without spin–orbit coupling, which would split Au 5d."], "values": {"filled_shells": {"Ag 4d": {"electrons_per_atom": 9.8, "centre_eV": -4.91, "lower_mark_eV": -6.2, "upper_mark_eV": -3.7}, "Au 5d": {"electrons_per_atom": 9.7, "centre_eV": -5.0, "lower_mark_eV": -6.6, "upper_mark_eV": -3.3}, "Ga 4s": {"electrons_per_atom": 1.4, "centre_eV": -6.73, "lower_mark_eV": -9.9, "upper_mark_eV": -1.2}, "Ga 4p": {"electrons_per_atom": 2.4, "centre_eV": -4.18, "lower_mark_eV": -8.0, "upper_mark_eV": -0.7}}, "states_at_the_fermi_level_per_eV_per_atom": 0.26, "mean_states_per_eV_per_atom_in_ranges_from_the_fermi_level": {"−1.5 to 0 eV": 0.27, "−0.3 to 0 eV": 0.26, "0 to 0.3 eV": 0.25, "0 to 1.5 eV": 0.28}, "shares_at_the_fermi_level_percent": {"Ga 4p": 37, "Au 5d": 13, "Ga 4s": 12, "Ag 4d": 5, "the rest": 33}, "states_at_the_fermi_level_per_eV_per_atom_of_its_element": {"Ag 4d": 0.049, "Au 5d": 0.076, "Ga 4s": 0.11, "Ga 4p": 0.33}}, "structure": {"cell": {"a": 12.395, "b": 3.106, "c": 7.19, "beta": 118.27}, "sites": [["Ag", "4i", 0.3567, 0, 0.1735], ["Au", "2a", 0, 0, 0], ["Au", "4i", 0.0945, 0, 0.4452], ["Ga", "4i", 0.3128, 0, 0.7516]], "relaxed_in": "r²SCAN", "starting_structure": "a calculated one from the Alexandria database"}, "ground_state": {"method": "r²SCAN", "program": "our DFT code", "energy_above_hull_meV_per_atom": 50, "magnetic_order": "none"}, "notes_on_the_results": {"notes": ["Within 1.5 eV of the Fermi level the density of states, per eV and atom and averaged over about 0.1 eV, is highest (0.31) at +1.20 eV. Within 1.5 eV of the Fermi level it is lowest (0.24) at +0.10 eV."]}, "run_times": {"this_property": ["Our DFT code, r²SCAN single point with density of states (7 atoms, 12×12×12 k-mesh, 23×23×23 k-mesh for the density of states): 2.0 min on 16 vCPUs (AMD EPYC)."]}}